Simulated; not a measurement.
{"formula": "Y5Fe2Te2", "space_group": "Cmcm", "property": "surface energy and work function", "of": {"face": "(0 0 1)", "termination": "Te, with Y at 1.23 Å beneath it as cut"}, "method": {"name": "r²SCAN+rVV10 on a slab", "program": "dft", "known_error": "In our r²SCAN tests on four faces of Fe and Ni, work functions were 0.25 to 1.0 eV too low, and Fe's mean surface energy matched measurement; other magnets' are untested."}, "notes": ["The slab was started in the crystal's magnetic order, and no other was tried at the face.", "The surface stress is rough: in our test on one face of a metal, it went from 0.8 to 1.9 N/m with the mesh and the thickness.", "The moments are sizes, for each element's outermost atoms, however deep those lie. Each is within a sphere whose radius is about 0.4 of its atom's shortest bond, so a change in that bond at the face changes the value by that alone.", "The cut breaks 19.9 Y–Te (3.14 to 3.36 Å) bonds per nm², for the two new faces together.", "The slab is bare and stoichiometric. A learned potential (PET-OMat) chose its cut and starting positions, from which r²SCAN+rVV10 relaxed it. A reconstruction may have been missed, and no other thickness was tried.", "The values leave out spin–orbit coupling.", "The remaining notes are on the crystal's structure and ground state.", "r²SCAN+rVV10 can give a metal moments that are too large, or that the real one lacks, and can choose the wrong order."], "structure": {"cell": {"a": 3.993, "b": 15.124, "c": 15.11}, "sites": [["Y", "4c", 0, 0.1065, 0.25], ["Y", "8f", 0, 0.2447, 0.6259], ["Y", "8f", 0, 0.4644, 0.1199], ["Fe", "4c", 0, 0.3248, 0.25], ["Fe", "4c", 0, 0.9056, 0.25], ["Te", "8f", 0, 0.1178, 0.0386]], "relaxed_in": "r²SCAN+rVV10", "starting_structure": "a measured one from the Crystallography Open Database", "slab": {"atoms": 36, "thickness_A": 15.1, "surface_cell": {"a": 3.99, "b": 15.12, "gamma": 90.0}}}, "values": {"surface_energy_J_per_m2": 0.72, "work_function_eV": 3.78, "tensile_surface_stress_averaged_over_directions_N_per_m": 0.2, "outer_atoms_move_out_from_slab_middle_A": {"Te": -0.06}, "moment_within_spheres_of_topmost_atoms_μB": {"Fe": 2.39}, "their_moment_within_spheres_in_the_crystal_μB": {"Fe": 2.33}}, "ground_state": {"method": "r²SCAN+rVV10", "program": "dft", "energy_above_hull_meV_per_atom": 22, "magnetic_order": "antiferromagnetic"}, "run_times": {"this_property": ["The learned potential PET-OMat, first guess at the structure, which DFT may not use (36 atoms): 10 s on 4 vCPUs (AMD EPYC).", "The learned potential PET-OMat, screening and relaxations of candidate slabs, 3 runs (at most 96 atoms): from 53 s (1 face) to 84 s (4 faces) on 16 vCPUs (AMD EPYC), summing to 3.2 min.", "r²SCAN+rVV10 relaxation in a fixed cell, 3 runs (spin-polarised, cell with vacuum): from 1.7 min (36 atoms, 30 k-points, 6 steps) to 13 min (72 atoms, 20 k-points, 8 steps) on 16 vCPUs (AMD EPYC), summing to 17 min.", "r²SCAN+rVV10 single point, 6 runs (spin-polarised): from 2.0 min (36 atoms, 56 k-points, cell with vacuum) to 6.8 min (72 atoms, 28 k-points, cell with vacuum) on 16 vCPUs (AMD EPYC), summing to 21 min.", "Together these used 11 vCPU-hours.", "These runs were for 3 cuts of its faces together."]}}